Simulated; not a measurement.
{"formula": "YCuSe2", "space_group": "P2/m", "property": "point defect", "of": {"defect": "interstitial H"}, "method": {"name": "HSE06 supercell at one k-point, with the atoms held where r²SCAN left them after a search in PBEsol, and corrected for its size", "program": "VASP 6.6.1, with our DFT code for the band gap and the permittivities, and pydefect 0.10.1 for the correction", "known_error": "Hydrogen's levels were 0.09 eV from measured ones on average in eight semiconductors."}, "notes": ["Charges from +1 to −1 were calculated, in a supercell of 48 atoms whose images lie 9.5 Å apart. There, at one mean-value k-point, away from Γ, VASP relaxed 13 defect structures with PBEsol, and then, with r²SCAN, the best at each charge that the defect held. A relaxation stops, often at its first step in the second functional, once it is predicted to gain under 4 meV more in the first or 8 meV in the second, and that gain is counted. One that runs out of steps may have up to 50 meV left. The size correction (after Kumagai and Oba) uses a static permittivity of 11.6 to 17.1 by axis.", "Only its likeliest places were calculated, so a lower one may have been missed. Only the nearest neighbours are listed, so longer bonds may be left out.", "The remaining notes are on the crystal's structure and ground state.", "r²SCAN puts Cu's and Ag's filled d levels too high, so such a compound's gap is typically 0.6 to 1.1 eV too narrow, and can close."], "caution": "Some of these results are doubtful; see the notes after them.", "structure": {"cell": {"a": 6.448, "b": 4.07, "c": 7.048, "beta": 91.22}, "sites": [["Y", "1a", 0, 0, 0], ["Y", "1f", 0, 0.5, 0.5], ["Cu", "2m", 0.3663, 0, 0.3397], ["Se", "2m", 0.2532, 0, 0.6718], ["Se", "2n", 0.2557, 0.5, 0.1711]], "relaxed_in": "r²SCAN", "starting_structure": "a calculated one from the Alexandria database"}, "values": {"host_band_gap_eV": 1.61, "stable_charges": [1, -1], "transition_levels": [{"charges": "+1/-1", "above_valence_band_eV": 0.84, "below_conduction_band_eV": 0.77}]}, "ground_state": {"method": "r²SCAN", "program": "our DFT code", "energy_above_hull_meV_per_atom": 7, "magnetic_order": "none"}, "notes_on_the_results": {"notes": ["VASP then ran HSE06 on three of the defect's structures and on the perfect cell, with the atoms held. Those are the states that were stable in r²SCAN or might become so, and the hybrid hasn't tested any other charge. The valence-band top is the perfect cell's highest level, moved by r²SCAN's step from its k-point to the true top, and the gap of 1.6 eV is HSE06's by our DFT code.", "As the Fermi level rises through the gap, the defect's charge goes from +1 to −1. (+1/−1) lies 0.84 eV above the valence-band top and 0.77 eV below the conduction-band bottom. It takes more than one electron at once (negative U), and there the charge 0 lies 0.28 eV higher.", "Counting from the valence-band top, the study from r²SCAN's energies, in the same gap, has (+1/−1) at 0.84 eV.", "At a charge of +1, it has 1 Se at 1.55 Å. At a charge of −1, it has 1 Cu at 1.72 Å and 3 Y at 2.23 to 2.25 Å.", "Another form of this crystal is 4 meV per atom lower, so this one may be unstable to a distortion that this supercell can't hold."]}, "run_times": {"this_property": ["Our DFT code, r²SCAN single point (8 atoms, 48 k-points): 9 s on 4 vCPUs (Intel Xeon).", "Our DFT code, HSE06 single point with band energies (8 atoms, 105 k-points, bands at 3 k-points): 3.4 min on 16 vCPUs (Intel Xeon).", "Our DFT code, r²SCAN single point with band energies (8 atoms, 96 k-points, bands at 4 k-points): 24 s on 4 vCPUs (Intel Xeon).", "Our DFT code, r²SCAN DFPT Γ-point phonons, permittivity and Born charges with their ground state (8 atoms, 128 k-points, 432-point k-mesh for the density and further k-points of its own for the field's response): 4.1 min on 16 vCPUs (Intel Xeon).", "pydefect, finite-size charge corrections, 15 runs: 2 to 3 s each on 4 vCPUs (AMD EPYC), summing to 40 s.", "Its runs, timed or not, include those on the perfect crystal, and the semilocal search for the defect's structures."]}}